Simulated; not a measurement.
{"title": "PH₃(g) + Cl* → PH₂* + HCl(g), at a surface Sn atom next to Ge on Cl-covered Ge(001)-2×1", "sort": "exchange with a surface group", "process": "epitaxy on Ge from the vapour, or its doping, pretreatment or contamination", "equation": "PH₃(g) + Cl* → PH₂* + HCl(g)", "surface": "Cl-covered Ge(001)-2×1: rows of dimers, eight to a cell. Each dangling bond bears Cl. The site is the two atoms of one dimer (Sn and Ge), which each bear Cl. The step takes place at the first of those two atoms. In the equation, * marks a group on the surface.", "molecules": ["phosphine"], "series": [{"series": "exchange with a surface group, as the reaction changes (crystal: Ge; face: (001)-2×1; cover of the other sites: Cl; at a surface Sn atom next to Ge)", "what_changes": "the reaction", "here": "PH₃(g) + Cl* → PH₂* + HCl(g)"}, {"series": "exchange with a surface group, as the site's atoms change (reaction: PH₃(g) + Cl* → PH₂* + HCl(g); crystal: Ge; face: (001)-2×1; cover of the other sites: Cl)", "what_changes": "the site's atoms", "here": "at a surface Sn atom next to Ge"}], "method": {"slab": "The slab has 7 atomic layers, and was built at the bulk's r²SCAN+rVV10 lattice constants. Its lowest two layers are held, as is the underside's ending of H. The top's reconstruction and cover were chosen, and weren't tested against others. For this record DFT relaxed all but the 64 held atoms of the slab's 160 (SnGe₁₁₁H₃₂Cl₁₆), in a periodic cell of 16.00 by 16.00 Å at 90° (2.56 nm²) that is 27.5 Å high.", "dft": "Plane-wave PAW DFT in our DFT code, with a cutoff of 510 eV (around which the plane waves fade out), the single k-point (0.25, 0.25), Gaussian smearing of 0.02 eV and a dipole correction. Each gas is one molecule in a box, at the same cutoff. Structures were converged on r²SCAN+rVV10's own forces, to 0.03 eV/Å unless a doubt says otherwise, by our optimiser, in which a learned potential only chooses the next point. Each energy is then a single point with a search for lower electronic states, magnetic ones included. The values in HSE06-D3(BJ), rev-vdW-DF2, RPBE and ωB97M-V are such single points on r²SCAN+rVV10's structures, and not those methods' own minima or saddles. RPBE has no dispersion term, so can put a state that dispersion binds, as it does a large adsorbed molecule, far too high.", "search": "Paths were searched with the potential PET-MAD (PET-MAD-S 1.6, learned from r²SCAN without spin), with D3(BJ) added. From 1 choice of reacting atoms it relaxed 112 poses with the bonds half made, tried to climb from 16 of them to saddles, and drove the bonds from 10 other starts, and found 26 paths, repeats included. 2 of the lowest paths were then tried in DFT. The record gives one that runs downhill from the gas if there is one, and otherwise the lowest, preferring those without side reactions. Each saddle has a negative curvature in DFT, and was followed down on both sides. A lower path, or another reaction altogether, may exist. Any barrier between the gas and the path's start wasn't searched for in DFT.", "clusters": "A value “on a cluster” is the slab's in ωB97M-V, plus the named method's less ωB97M-V's on H12ClGe3PSn, which is cut from each structure around the reacting atoms, with H on its 9 cut bonds. A gas is its own cluster. Those runs are our DFT code's, all-electron and scalar-relativistic, with the functionals in x2c-TZVPPall with added diffuse functions, and with no counterpoise correction. CCSD(T) is on restricted Hartree–Fock orbitals, with a frozen core and frozen natural orbitals, in x2c-TZVPPall, and MP2 adds the step to x2c-QZVPPall with diffuse functions, without extrapolating. Whatever the cluster leaves out, such as most of a molecule's binding by dispersion, stays the hybrid's. As a test of the cut, the change from r²SCAN+rVV10 to ωB97M-V in the barrier differs by 0.08 eV between cluster and slab, or 11% of that value.", "zero_point_terms": "They are harmonic, from the vibrations of 9 atoms at and around the reacting bonds, with all the others held. Each is for r²SCAN+rVV10's own states, and needn't suit a method whose value is between others.", "warnings": "The optimiser's points go through the program's interface for dynamics, which can warn of a trajectory's energy whenever the search jumps to an unrelated structure. A real change of electronic state at a given structure shows against its single point, and is then listed as a doubt."}, "known_errors": ["This sort of step hasn't been checked against measurements. Where 17 of our saddles' energies from the gas were set against experiments, mostly for small molecules on silicon and metals, r²SCAN+rVV10 was off by 0.38 eV on average (70% of their mean size), and too low in 16. On the same structures the error was 0.30 eV (55%) in rev-vdW-DF2, 0.28 eV (51%) in RPBE.", "In 94 random steps of this kind, a second search with two to four times the tries found a path more than 0.1 eV lower, or one with no barrier, in 6, where barriers averaged 1.0 eV. Six slower ones hadn't ended, and neither search can find a mechanism that wasn't among its routes.", "On our structures, mostly of non-metals, VASP's single points repeated 133 of r²SCAN+rVV10's barriers to 0.008 eV on average (1% of their mean size), and 159 reaction energies to 0.012 eV (1%). A finer k-mesh moved such values by under 0.01 eV on average (under 1%), and by 0.17 eV at most.", "Energies are electronic ones, extrapolated to no smearing, with no zero-point, thermal or entropy terms and no spin–orbit coupling. They hold for this slab and coverage, and the slab's size wasn't varied for this case."], "reacting_bonds": {"site_and_mechanism": "the two bonds swap partners", "bonds_to_form": ["P161–Sn11", "H162–Cl159"], "bonds_to_break": ["P161–H162", "Sn11–Cl159"]}, "outcome": "One saddle was found on the path.", "values": [{"quantity": "barrier", "definition": "The energy of the saddle less that of the path's start.", "eV": {"r²SCAN+rVV10": 0.76, "CCSD(T) on a cluster": 0.82, "HSE06-D3(BJ)": 0.72, "rev-vdW-DF2": 0.72, "RPBE": 0.92, "ωB97M-V": 0.83}, "agreement": "The slab's 4 methods with dispersion span 0.11 eV, or 14% of r²SCAN+rVV10's value.", "zero_point_term_to_add_eV": {"r²SCAN+rVV10": -0.11}}, {"quantity": "saddle's energy from the gas", "definition": "The energy of the saddle less that of the reactants apart. It's negative where the saddle lies below the gas's level.", "eV": {"r²SCAN+rVV10": 0.46, "CCSD(T) on a cluster": 0.61, "HSE06-D3(BJ)": 0.39, "rev-vdW-DF2": 0.48, "RPBE": 1.34, "ωB97M-V": 0.61}, "agreement": "The slab's 4 methods with dispersion agree on the sign, and span 0.22 eV, or 48% of r²SCAN+rVV10's value. RPBE, without dispersion, has the same sign as r²SCAN+rVV10.", "zero_point_term_to_add_eV": {"r²SCAN+rVV10": -0.03}}, {"quantity": "reverse barrier", "definition": "The energy of the saddle less that of the path's end.", "eV": {"r²SCAN+rVV10": 0.39, "CCSD(T) on a cluster": 0.62, "HSE06-D3(BJ)": 0.42, "rev-vdW-DF2": 0.38, "RPBE": 0.46, "ωB97M-V": 0.6}, "agreement": "The slab's 4 methods with dispersion span 0.22 eV, or 56% of r²SCAN+rVV10's value.", "zero_point_term_to_add_eV": {"r²SCAN+rVV10": -0.07}}, {"quantity": "largest rise", "definition": "Each method's own largest rise from one state to a later one, between the reactants and the products, among the states that it calculated. In r²SCAN+rVV10 it's from the path's start to the saddle.", "eV": {"r²SCAN+rVV10": 0.76, "CCSD(T) on a cluster": 0.82, "HSE06-D3(BJ)": 0.72, "rev-vdW-DF2": 0.72, "RPBE": 1.34, "ωB97M-V": 0.83}, "agreement": "The slab's 4 methods with dispersion span 0.11 eV, or 14% of r²SCAN+rVV10's value.", "zero_point_term_to_add_eV": {"r²SCAN+rVV10": -0.11}}, {"quantity": "adsorption energy", "definition": "The energy of the path's start less that of the reactants apart. It's negative where the gas binds, before it reacts. Only places near the reacting sites were searched.", "eV": {"r²SCAN+rVV10": -0.29, "CCSD(T) on a cluster": -0.2, "HSE06-D3(BJ)": -0.32, "rev-vdW-DF2": -0.25, "RPBE": 0.42, "ωB97M-V": -0.22}, "agreement": "The slab's 4 methods with dispersion agree on the sign, and span 0.10 eV, or 34% of r²SCAN+rVV10's value. RPBE, without dispersion, has the opposite sign to r²SCAN+rVV10.", "zero_point_term_to_add_eV": {"r²SCAN+rVV10": 0.08}}, {"quantity": "reaction energy", "definition": "The energy of the products apart less that of the reactants apart. It's negative where the step releases energy. The surface after was relaxed from this path's end, and may not be in its lowest form.", "eV": {"r²SCAN+rVV10": 0.19, "CCSD(T) on a cluster": 0.09, "HSE06-D3(BJ)": 0.07, "rev-vdW-DF2": 0.14, "RPBE": 0.23, "ωB97M-V": 0.13}, "agreement": "The slab's 4 methods with dispersion agree on the sign, and span 0.12 eV, or 63% of r²SCAN+rVV10's value. RPBE, without dispersion, has the same sign as r²SCAN+rVV10.", "zero_point_term_to_add_eV": {"r²SCAN+rVV10": -0.02}}, {"quantity": "reaction energy before anything leaves", "definition": "The energy of the path's end less that of the reactants apart.", "eV": {"r²SCAN+rVV10": 0.07, "CCSD(T) on a cluster": -0.01, "HSE06-D3(BJ)": -0.02, "rev-vdW-DF2": 0.09, "RPBE": 0.88, "ωB97M-V": 0.01}, "agreement": "The slab's 4 methods with dispersion lie on both sides of zero, and span 0.11 eV. RPBE, without dispersion, has the same sign as r²SCAN+rVV10.", "zero_point_term_to_add_eV": {"r²SCAN+rVV10": 0.04}}, {"quantity": "desorption energy of what leaves", "definition": "The energy of the products apart less that of the path's end. It includes the surface's relaxation afterwards, and no barrier to it was searched for.", "eV": {"r²SCAN+rVV10": 0.11, "CCSD(T) on a cluster": 0.1, "HSE06-D3(BJ)": 0.1, "rev-vdW-DF2": 0.05, "RPBE": -0.65, "ωB97M-V": 0.13}, "agreement": "The slab's 4 methods with dispersion agree on the sign, and span 0.08 eV, or 73% of r²SCAN+rVV10's value. RPBE, without dispersion, has the opposite sign to r²SCAN+rVV10.", "zero_point_term_to_add_eV": {"r²SCAN+rVV10": -0.06}}], "rate_constants": {"about": "log₁₀ of rates in s⁻¹ over one saddle at one site, by harmonic transition-state theory. Each takes its method's energies, and r²SCAN+rVV10's quantum vibrations of the atoms that the zero-point terms cover, with those under 50 cm⁻¹ raised to that. The spread is that of the methods with dispersion. It isn't the whole error, since tunnelling, other paths, anharmonic motion and the other atoms' entropy are left out. None is given where a barrier is too low for the theory, or from a molecule that the method binds by under 3kT. They haven't been checked against measurements, and aren't rates of growth or etching.", "tables": [{"of": "From the gas over the saddle. It's for a free site and an ideal gas at 1 Torr, and holds while adsorbed molecules mostly desorb again. None is given where they would mostly fill the site.", "rates": [{"celsius": 300, "log10_per_second": {"r²SCAN+rVV10": -2.0, "CCSD(T) on a cluster": -3.3, "HSE06-D3(BJ)": -1.4, "rev-vdW-DF2": -2.1, "RPBE": -9.8, "ωB97M-V": -3.3}, "spread_in_decades": 1.9}, {"celsius": 400, "log10_per_second": {"r²SCAN+rVV10": -1.4, "CCSD(T) on a cluster": -2.5, "HSE06-D3(BJ)": -0.9, "rev-vdW-DF2": -1.5, "RPBE": -8.0, "ωB97M-V": -2.5}, "spread_in_decades": 1.6}, {"celsius": 500, "log10_per_second": {"r²SCAN+rVV10": -0.9, "CCSD(T) on a cluster": -1.9, "HSE06-D3(BJ)": -0.4, "rev-vdW-DF2": -1.0, "RPBE": -6.6, "ωB97M-V": -1.8}, "spread_in_decades": 1.5}]}, {"of": "From the path's start over the saddle. The molecule can desorb instead, so this doesn't rank gases by how readily they react.", "rates": [{"celsius": 300, "log10_per_second": {"r²SCAN+rVV10": 6.7, "CCSD(T) on a cluster": null, "HSE06-D3(BJ)": 7.1, "rev-vdW-DF2": 7.0, "RPBE": null, "ωB97M-V": null}}, {"celsius": 400, "log10_per_second": {"r²SCAN+rVV10": 7.6, "CCSD(T) on a cluster": null, "HSE06-D3(BJ)": 7.9, "rev-vdW-DF2": null, "RPBE": null, "ωB97M-V": null}}, {"celsius": 500, "log10_per_second": {"r²SCAN+rVV10": 8.3, "CCSD(T) on a cluster": null, "HSE06-D3(BJ)": 8.5, "rev-vdW-DF2": null, "RPBE": null, "ωB97M-V": null}}]}]}, "states": {"about": "All of these are r²SCAN+rVV10's, unless a key names another method. An atom's number is its place in the cell, and a bonded neighbour is any atom within about 1.3 times the sum of the covalent radii, which at a saddle can be a mere contact. Energies count from the surface before the step, with any arriving gas far away. An imaginary wavenumber is from DFT's curvature along a direction that the optimiser's model gave, so its size is a lower limit. Stiff vibrations are the harmonic ones above 1300 cm⁻¹, of the atoms around the reacting bonds alone. Bader's charges are left out where their basins were doubtful, and on a slab with covalent bonds between like atoms, where their signs can mislead. Löwdin's are on another scale, and are too positive by the electrons that their orbitals miss, as their mean shows. A slab's gap and edges are those of the whole thin slab at its k-points, surface states and underside included, so they aren't the material's own. Those points omit Γ, so they can overstate even the slab's gap, and serve only to compare states. Where a molecule has no bound empty level, its LUMO is a state of its box. The dipole is the whole cell's, and is positive where its positive end is on top.", "in_order": [{"state": "the surface before the step", "is": "a minimum", "lengths_Å": {"Sn11–Cl159": 2.33}, "bonded_neighbours_Å": {"Sn11": "Cl159 2.33, Ge23 2.62, Ge27 2.62, Ge12 2.69", "Cl159": "Sn11 2.33"}, "loewdin_charges_e": {"Sn11": 0.58, "Cl159": -0.26, "mean of all atoms": 0.03}, "gap_eV": {"r²SCAN+rVV10": 1.75, "HSE06-D3(BJ)": 2.15}, "band_edges_from_the_vacuum_eV": {"r²SCAN+rVV10": {"highest_filled": -6.61, "lowest_empty": -4.86}, "HSE06-D3(BJ)": {"highest_filled": -6.87, "lowest_empty": -4.72}}, "dipole_e_Å": -2.07}, {"state": "the arriving gas", "is": "a molecule of PH₃", "lengths_Å": {"P161–H162": 1.42}, "stiff_vibrations_per_cm": [2395, 2403, 2405], "bonded_neighbours_Å": {"P161": "H162 1.42, H163 1.42, H164 1.42", "H162": "P161 1.42"}, "loewdin_charges_e": {"P161": 0.06, "H162": 0.04, "mean of all atoms": 0.05}, "homo_lumo_gap_eV": {"r²SCAN+rVV10": 6.77, "HSE06-D3(BJ)": 6.92}}, {"state": "the path's start", "is": "a minimum", "energy_eV": -0.29, "lengths_Å": {"P161–Sn11": 2.92, "H162–Cl159": 3.43, "P161–H162": 1.41, "Sn11–Cl159": 2.39}, "stiff_vibrations_per_cm": [2445, 2470, 2489], "bonded_neighbours_Å": {"Sn11": "Cl159 2.39, Ge23 2.63, Ge27 2.66, Ge12 2.72, P161 2.92", "Cl159": "Sn11 2.39", "P161": "H164 1.41, H162 1.41, H163 1.41, Sn11 2.92", "H162": "P161 1.41"}, "loewdin_charges_e": {"Sn11": 0.56, "Cl159": -0.33, "P161": 0.23, "H162": 0.07, "mean of all atoms": 0.03}, "gap_eV": {"r²SCAN+rVV10": 1.67, "HSE06-D3(BJ)": 2.07}, "dipole_e_Å": -1.63}, {"state": "the saddle", "is": "a saddle", "energy_eV": 0.46, "lengths_Å": {"P161–Sn11": 2.53, "H162–Cl159": 1.65, "P161–H162": 1.6, "Sn11–Cl159": 3.77}, "angles_deg": {"H162–P161–Sn11": 95, "Cl159–Sn11–P161": 56, "P161–H162–Cl159": 154, "Sn11–Cl159–H162": 54}, "imaginary_wavenumber_per_cm": 496, "stiff_vibrations_per_cm": [2452, 2480], "bonded_neighbours_Å": {"Sn11": "P161 2.53, Ge23 2.61, Ge27 2.61, Ge12 2.66", "Cl159": "H162 1.65", "P161": "H164 1.41, H163 1.41, H162 1.60, Sn11 2.53", "H162": "P161 1.60, Cl159 1.65"}, "loewdin_charges_e": {"Sn11": 0.33, "Cl159": -0.39, "P161": 0.25, "H162": 0.14, "mean of all atoms": 0.03}, "gap_eV": {"r²SCAN+rVV10": 1.74, "HSE06-D3(BJ)": 2.14}, "dipole_e_Å": -1.57}, {"state": "the path's end", "is": "a minimum", "energy_eV": 0.07, "lengths_Å": {"P161–Sn11": 2.51, "H162–Cl159": 1.31, "P161–H162": 3.46, "Sn11–Cl159": 3.61}, "stiff_vibrations_per_cm": [2358, 2374, 2472], "bonded_neighbours_Å": {"Sn11": "P161 2.51, Ge23 2.63, Ge27 2.63, Ge12 2.68", "Cl159": "H162 1.31", "P161": "H163 1.42, H164 1.43, Sn11 2.51", "H162": "Cl159 1.31"}, "loewdin_charges_e": {"Sn11": 0.38, "Cl159": -0.19, "P161": 0.02, "H162": 0.23, "mean of all atoms": 0.03}, "gap_eV": {"r²SCAN+rVV10": 1.75, "HSE06-D3(BJ)": 2.15}, "dipole_e_Å": -1.8}, {"state": "the surface after the step", "is": "a minimum", "lengths_Å": {"P161–Sn11": 2.51}, "stiff_vibrations_per_cm": [2367, 2380], "bonded_neighbours_Å": {"Sn11": "P161 2.51, Ge23 2.62, Ge27 2.63, Ge12 2.69", "P161": "H163 1.42, H164 1.42, Sn11 2.51"}, "loewdin_charges_e": {"Sn11": 0.37, "P161": 0.03, "mean of all atoms": 0.03}, "gap_eV": {"r²SCAN+rVV10": 1.75, "HSE06-D3(BJ)": 2.15}, "band_edges_from_the_vacuum_eV": {"r²SCAN+rVV10": {"highest_filled": -6.44, "lowest_empty": -4.69}, "HSE06-D3(BJ)": {"highest_filled": -6.69, "lowest_empty": -4.54}}, "dipole_e_Å": -1.82}, {"state": "the leaving gas", "is": "a molecule of HCl", "lengths_Å": {"H162–Cl159": 1.28}, "stiff_vibrations_per_cm": [2972], "bonded_neighbours_Å": {"Cl159": "H162 1.28", "H162": "Cl159 1.28"}, "loewdin_charges_e": {"Cl159": -0.19, "H162": 0.28, "mean of all atoms": 0.05}, "homo_lumo_gap_eV": {"r²SCAN+rVV10": 7.77, "HSE06-D3(BJ)": 8.29}}]}, "structures": {"about": "Positions in Å of the reacting groups and the atoms that hold them, with the vacuum along +z. The slab is periodic in its plane, so two bonded atoms may be printed a cell apart. The minima and saddles are r²SCAN+rVV10's.", "the path's start": "Sn11 8.68 7.94 15.69; Ge12 11.38 8.04 15.39; Ge23 8.05 5.93 14.12; Ge27 8.09 9.98 14.09; Cl159 6.95 8.62 17.20; P161 9.33 6.77 18.29; H162 9.70 7.87 19.09; H163 10.29 5.83 18.72; H164 8.20 6.34 19.00", "the saddle": "Sn11 8.78 7.96 15.51; Ge12 11.44 8.00 15.36; Ge23 8.06 5.92 14.05; Ge27 8.06 10.06 14.15; Cl159 5.90 10.21 16.39; P161 7.83 8.16 17.84; H162 6.72 9.24 17.45; H163 8.87 8.51 18.72; H164 7.43 6.89 18.30", "the path's end": "Sn11 8.72 7.96 15.69; Ge12 11.38 7.99 15.36; Ge23 8.08 5.98 14.09; Ge27 8.09 10.02 14.18; Cl159 6.07 10.01 17.02; P161 8.17 7.63 18.12; H162 5.16 9.10 17.27; H163 8.79 8.87 18.44; H164 9.38 6.90 18.30"}, "run_times": ["relaxations with the learned potential PET-MAD and D3(BJ) (160 atoms): 30 s on 8 vCPUs (AMD EPYC).", "search for the step's paths with the learned potential PET-MAD and D3(BJ) (164 atoms): 2,557 s on 16 vCPUs (AMD EPYC).", "r²SCAN+rVV10 relaxation in our DFT code, with the learned potential PET-MAD choosing the steps, 4 runs (160 to 164 atoms): 192 to 382 s each on 16 vCPUs (AMD EPYC, Intel Xeon).", "r²SCAN+rVV10 single point in our DFT code, with a search for lower electronic states, 6 runs (160 to 164 atoms): 275 to 1,048 s each on 16 vCPUs (AMD EPYC, AMD EPYC 9755, Intel Xeon, Intel Xeon 6975P-C).", "r²SCAN+rVV10 relaxation of a molecule in our DFT code, with the learned potential PET-MAD choosing the steps, 3 runs (2 to 4 atoms): 12 to 44 s each on 8 vCPUs (AMD EPYC, Intel Xeon).", "r²SCAN+rVV10 single point of a molecule in our DFT code, with a search for lower electronic states, 2 runs (2 to 4 atoms): 16 to 21 s each on 8 vCPUs (AMD EPYC, AMD EPYC 9755).", "r²SCAN+rVV10 search for saddles and their ends in our DFT code, with the learned potential PET-MAD choosing the steps (164 atoms): 3,145 s on 16 vCPUs (AMD EPYC).", "a run of our DFT code that needed more memory (164 atoms): 548 s on 16 vCPUs (Intel Xeon).", "r²SCAN+rVV10 single point in our DFT code, with a search for lower electronic states (164 atoms): 581 s on 32 vCPUs (Intel Xeon).", "rev-vdW-DF2 single point of a molecule in our DFT code, with a search for lower electronic states, 2 runs (2 to 4 atoms): 9 to 16 s each on 8 vCPUs (AMD EPYC, Intel Xeon).", "RPBE single point of a molecule in our DFT code, with a search for lower electronic states, 2 runs (2 to 4 atoms): 6 to 9 s each on 8 vCPUs (AMD EPYC, Intel Xeon).", "HSE06-D3(BJ) single point of a molecule in our DFT code, with a search for lower electronic states, 2 runs (2 to 4 atoms): 10 to 20 s each on 8 vCPUs (AMD EPYC, Intel Xeon).", "ωB97M-V single point of a molecule in our DFT code, with a search for lower electronic states, 2 runs (2 to 4 atoms): 29 to 50 s each on 8 vCPUs (AMD EPYC, Intel Xeon).", "rev-vdW-DF2 single point in our DFT code, with a search for lower electronic states (160 atoms): 291 s on 16 vCPUs (Intel Xeon 6975P-C).", "RPBE single point in our DFT code, with a search for lower electronic states (160 atoms): 544 s on 16 vCPUs (Intel Xeon).", "HSE06-D3(BJ) single point in our DFT code, with a search for lower electronic states (160 atoms): 42 s on one H100.", "ωB97M-V single point in our DFT code, with a search for lower electronic states (160 atoms): 130 s on one H100.", "rev-vdW-DF2 single points on 4 structures in our DFT code, with a search for lower electronic states (164 atoms): 833 s on 16 vCPUs (AMD EPYC).", "RPBE single points on 4 structures in our DFT code, with a search for lower electronic states (164 atoms): 952 s on 16 vCPUs (AMD EPYC).", "HSE06-D3(BJ) single points on 4 structures in our DFT code, with a search for lower electronic states (164 atoms): 172 s on one H100.", "ωB97M-V single points on 4 structures in our DFT code, with a search for lower electronic states (164 atoms): 13,690 s on 32 vCPUs (AMD EPYC).", "r²SCAN+rVV10 force constants by finite differences in our DFT code, 5 runs (160 to 164 atoms): 1,560 to 3,469 s each on 16 vCPUs (AMD EPYC, Intel Xeon, Intel Xeon Platinum 8375C).", "r²SCAN+rVV10 force constants by finite differences in our DFT code, 2 runs (2 to 4 atoms): 36 to 40 s each on 8 vCPUs (AMD EPYC, Intel Xeon).", "single points of a molecule or a capped cluster in HSE06-D3(BJ), ωB97M-V, r²SCAN+rVV10, in a triple-zeta basis, in our DFT code, 7 runs (2 to 18 atoms): 3 to 61 s each on 8 vCPUs (AMD EPYC, Intel Xeon).", "CCSD(T) of a molecule or a capped cluster in a triple-zeta basis, with MP2 in a quadruple-zeta one, in our DFT code, 5 runs (14 to 18 atoms): 122 to 293 s each on 16 vCPUs (AMD EPYC, Intel Xeon).", "CCSD(T) of a molecule or a capped cluster in a triple-zeta basis, with MP2 in a quadruple-zeta one, in our DFT code, 2 runs (2 to 4 atoms): 3 to 9 s each on 8 vCPUs (AMD EPYC, Intel Xeon)."]}